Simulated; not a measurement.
{"formula": "ScPd2Al", "space_group": "Fm-3m", "property": "surface energy and work function", "of": {"face": "(1 0 0)", "termination": "half a plane of Pd, with ScAl at 1.59 Å beneath it as cut"}, "method": {"name": "r²SCAN on a slab", "program": "dft", "known_error": "In our r²SCAN tests, work functions were 0.2 eV too low on average and up to 0.7 (37 faces of 16 crystals), and five elements' mean surface energies within 21% of measurement; compounds' are untested."}, "notes": ["The surface stress is rough: in our test on one face of a metal, it went from 0.8 to 1.9 N/m with the mesh and the thickness.", "The cut leaves half of one plane on each side, and a face that ends in a whole plane can have very different values.", "The cut breaks 19.9 Pd–Al (2.75 Å), 19.9 Pd–Pd (3.17 Å), 19.9 Sc–Pd (2.75 Å) and 9.9 Sc–Al (3.17 Å) bonds per nm², for the two new faces together.", "The slab is bare and stoichiometric. A learned potential (PET-OMat) chose its cut and starting positions, from which r²SCAN relaxed it. A reconstruction may have been missed, and no other thickness was tried."], "caution": "The crystal's structure or ground state is in some doubt; see the notes after the results.", "values": {"surface_energy_J_per_m2": 1.75, "work_function_eV": 4.29, "tensile_surface_stress_averaged_over_directions_N_per_m": 1.8, "outer_atoms_move_out_from_slab_middle_A": {"Pd": -0.22}}, "structure": {"cell": {"a": 6.342}, "sites": [["Sc", "4a", 0, 0, 0], ["Pd", "8c", 0.25, 0.25, 0.25], ["Al", "4b", 0.5, 0.5, 0.5]], "relaxed_in": "r²SCAN", "starting_structure": "a calculated one from the Materials Project", "slab": {"atoms": 40, "thickness_A": 15.9, "surface_cell": {"a": 6.34, "b": 6.34, "gamma": 90.0}}}, "ground_state": {"method": "r²SCAN", "program": "dft", "energy_above_hull_meV_per_atom": 0, "magnetic_order": "none"}, "notes_on_the_results": {"notes": ["Another cut of this face gives 1.74 J/m², as the mean of its two sides.", "The remaining notes are on the crystal's structure and ground state.", "Learned potentials relaxed some other structures of this formula and put them higher, and DFT didn't calculate them, so one may still be lower."]}, "run_times": {"this_property": ["The learned potential PET-OMat, first guess at the structure, which DFT may not use (4 atoms): 10 s on 4 vCPUs (Intel Xeon).", "The learned potential PET-OMat, screening and relaxations of candidate slabs, 3 runs (at most 112 atoms): from 29 s (1 face) to 81 s (8 faces) on 16 vCPUs (AMD EPYC), summing to 2.6 min.", "r²SCAN relaxation in a fixed cell, 2 runs (cell with vacuum): 35 s (16 atoms, 81 k-points, 5 steps) and 1.8 min (28 atoms, 54 k-points, 4 steps) on 4 vCPUs.", "r²SCAN relaxation in a fixed cell, 4 runs (cell with vacuum): from 30 s (20 atoms, 81 k-points, 5 steps) to 56 s (40 atoms, 36 k-points, 4 steps) on 16 vCPUs (Intel Xeon), summing to 3.0 min.", "r²SCAN single point, 6 runs: from 20 s (4 atoms, 3,042 k-points) to 4.1 min (28 atoms, 117 k-points, cell with vacuum) on 4 vCPUs, summing to 6.5 min.", "r²SCAN single point, 5 runs: from 28 s (20 atoms, 169 k-points, cell with vacuum) to 81 s (32 atoms, 91 k-points, cell with vacuum) on 16 vCPUs (Intel Xeon), summing to 4.4 min.", "Together these used 3.3 vCPU-hours.", "These runs were for 6 cuts of its faces together."]}}